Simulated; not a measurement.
{"formula": "PuAl2", "space_group": "Fd-3m", "property": "magnetic ground state among collinear orders", "method": {"name": "r²SCAN", "program": "dft", "known_error": "On compounds of Ce, Yb and the actinides in our tests, it told rightly whether a magnet has a net moment or is an antiferromagnet in 29 of 41, and gave moments to 30 of 43 that have no magnetic order."}, "notes": ["The moments are spins alone, and a site's is that within a sphere whose radius is about 0.4 of its atom's shortest bond.", "The values with spin–orbit coupling rest on a further run, with no atom moved and the spins started along c. All the others leave it out.", "The polarisation is averaged over about 0.1 eV.", "A partly filled 5f shell has several states in r²SCAN, and a calculation can end in one that is up to 0.1 eV per atom above the lowest, with another gap and another ranking of the magnetic orders. In our tests, r²SCAN's volumes for metals with moments on plutonium ran from 6% too small to 10% too large.", "The moments on plutonium are the spins alone, without the orbital moment, which opposes the spin and is usually as large or larger. The real moments on plutonium, and their order, may be quite different, and in many such metals they vanish. With five 5f electrons plutonium's real moment is about 1 μB at most, and with six it is zero, so a larger spin here doesn't mean a larger real moment.", "The fillings of the 5f orbitals in these states weren't compared, so some of the difference between them may not be a coupling of the spins.", "DFT can miss strong correlation in the 5f bands of plutonium, so the real states at the Fermi level may be quite different.", "r²SCAN can give a metal moments that are too large, or that the real one lacks, and can choose the wrong order."], "caution": "Some of these results are doubtful; see the notes after them.", "structure": {"origin_choice": 2, "cell": {"a": 7.832}, "sites": [["Pu", "8a", 0.125, 0.125, 0.125], ["Al", "16d", 0.5, 0.5, 0.5]], "relaxed_in": "r²SCAN", "starting_structure": "a calculated one from the Materials Project"}, "values": {"magnetic_order": "ferromagnetic", "kind_of_order_is_decided_in_this_method": true, "net_moment_μB_per_formula_unit": 5.77, "magnetisation_T": 1.12, "site_moments_μB": {"Pu": 5.23}, "spin_polarisation_at_fermi_level_percent": 55, "with_spin_orbit": {"sizes_of_spin_moments_μB": {"Pu": 4.98}, "net_spin_moment_μB_per_formula_unit": 5.5}, "without_it_on_the_same_k_points": {"sizes_of_spin_moments_μB": {"Pu": 5.21}, "net_spin_moment_μB_per_formula_unit": 5.72}, "list_of_orders": [{"order": "parallel spins", "energy_meV_per_magnetic_atom": 0}, {"order": "spins opposed in 1/4 of the Pu–Pu pairs at 3.39 Å and 7/12 at 6.49 Å", "energy_meV_per_magnetic_atom": 28}, {"order": "spins opposed in 1/4 of the Pu–Pu pairs at 3.39 Å and 3/4 at 6.49 Å", "energy_meV_per_magnetic_atom": 39}, {"order": "spins opposed in half of the Pu–Pu pairs at 3.39 Å and half at 6.49 Å", "energy_meV_per_magnetic_atom": 47}, {"order": "spins opposed in all of the Pu–Pu pairs at 3.39 Å and all at 6.49 Å", "energy_meV_per_magnetic_atom": 141}]}, "ground_state": {"method": "r²SCAN", "program": "dft", "energy_above_hull_meV_per_atom": 0}, "notes_on_the_results": {"notes": ["By their coarse meshes of k-points, the list's energies can be several meV off.", "This is the lowest state found from six collinear starts. The list's distances and energies, per Pu, are from rougher runs with fewer k-points, on the structure relaxed from parallel spins. With the two compared states relaxed and with the full k-points, the best other state of short period lies 45 meV per Pu higher. An order that turns over less often, as with two layers up and two down, lies closer to parallel spins, at +28 meV per Pu with the full k-points, but isn't counted as the best other state. The list leaves out further states, from +120 up.", "Spin–orbit coupling takes the ground state's density of states at the Fermi level from 0.64 to 1.01 per eV per atom. So large a change may come from a sharp peak, and is then unreliable."]}}